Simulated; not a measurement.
{"formula": "SiOCl2", "space_group": "P-1", "property": "relaxed structure and formation energy", "method": {"name": "r²SCAN+rVV10", "program": "dft", "known_error": "On crystals of molecules or chains in our tests, it missed measured formation enthalpies by 0.07 eV per atom and volumes by 3% on average. Its competing phases and elements may have used any of our builds. Put on one zero, their energies agreed within 0.13 meV per atom in nine of ten, but about one magnetic run in fifty ended in another state."}, "notes": ["A learned potential took the relaxation's first steps, and DFT finished it. No distortion of lower symmetry was looked for, except any that an order of spins or orbitals brings, so the crystal may be unstable against one.", "The hull is built from a list of measured and predicted phases of these elements, in the same method. Most of those were relaxed by a learned potential and then loosely by DFT, which in a few left the potential's cell as it was.", "The cohesive energy is relative to free atoms, and not to free molecules.", "A label such as Si1 counts that element's sites, in the structure's order.", "The formation energy is relative to diamond Si, O₂ molecules and Cl₂ molecules.", "A real form can lie above another if it is made at high pressure or temperature. DFT can also misrank two forms, as r²SCAN puts rutile above anatase, and hcp Co above bcc.", "In a crystal of molecules, the gap in r²SCAN+rVV10 was typically 35 to 45% narrower than by G₀W₀ in our tests."], "values": {"formation_energy_eV_per_atom": -2.046, "energy_above_hull_meV_per_atom": 38, "cohesive_energy_eV_per_atom": 4.62, "band_gap_eV": 6.24, "gap_is_direct": false, "least_direct_gap_eV": 6.31, "density_g_per_cm3": 2.08, "volume_Å3_per_atom": 22.9, "magnetic_order": "none", "dimensions_of_bonding": 0, "is_polar": false, "nearest_neighbours_Å": {"Si–O": 1.62, "Si–Cl": 2.01}, "neighbours": {"Si1, Si2 and Si3": "2 O at 1.62 to 1.63 Å (108° apart) and 2 Cl at 2.01 to 2.02 Å [SiO₂Cl₂ tetrahedron]", "O1, O2 and O3": "2 Si at 1.62 to 1.63 Å (132° apart)", "Cl1, Cl2, Cl3, Cl4, Cl5 and Cl6": "1 Si at 2.01 to 2.02 Å"}, "shortest_distances_of_other_pairs_Å": {"Si–Si": 2.97}, "lowest_mixture_of_other_formulas": [{"formula": "SiCl4", "space_group": "P2_1/c", "share_of_atoms": 0.625, "formation_energy_eV_per_atom": -1.5, "structure_is_from": "the Materials Project"}, {"formula": "SiO2", "space_group": "P3_221", "share_of_atoms": 0.375, "formation_energy_eV_per_atom": -3.055, "structure_is_from": "the Materials Project"}], "energy_above_that_mixture_meV_per_atom": 38}, "structure": {"cell": {"a": 6.316, "b": 8.544, "c": 10.987, "alpha": 78.05, "beta": 78.21, "gamma": 73.6}, "sites": [["Si", "2i", 0.0115, 0.4952, 0.2995], ["Si", "2i", 0.0194, 0.7277, 0.0577], ["Si", "2i", 0.0638, 0.8328, 0.2909], ["O", "2i", 0.0183, 0.5515, 0.1485], ["O", "2i", 0.0395, 0.8553, 0.1435], ["O", "2i", 0.0397, 0.6484, 0.3561], ["Cl", "2i", 0.1788, -0.0035, 0.6246], ["Cl", "2i", 0.263, 0.2945, 0.3349], ["Cl", "2i", 0.2671, 0.1845, 0.015], ["Cl", "2i", 0.2828, 0.5564, 0.6209], ["Cl", "2i", 0.283, 0.6977, 0.9187], ["Cl", "2i", 0.3649, 0.8584, 0.3061]], "relaxed_in": "r²SCAN+rVV10", "before_relaxation": {"source": "a measured one from the Crystallography Open Database", "space_group": "P-1", "cell": {"a": 6.388, "b": 8.646, "c": 11.155, "alpha": 77.77, "beta": 77.58, "gamma": 72.93}, "sites": [["Si", "2i", 0.0089, 0.4966, 0.2974], ["Si", "2i", 0.0144, 0.7287, 0.061], ["Si", "2i", 0.0497, 0.8298, 0.292], ["O", "2i", 0.0123, 0.5549, 0.1493], ["O", "2i", 0.0306, 0.8531, 0.1468], ["O", "2i", 0.032, 0.6467, 0.3544], ["Cl", "2i", 0.1967, 0.0051, 0.624], ["Cl", "2i", 0.2627, 0.3008, 0.328], ["Cl", "2i", 0.2651, 0.1832, 0.0119], ["Cl", "2i", 0.2767, 0.5589, 0.6231], ["Cl", "2i", 0.2765, 0.6996, 0.925], ["Cl", "2i", 0.3415, 0.8582, 0.3087]]}}, "measured": ["Measured at 130 K: a = 6.388 Å, b = 8.646 Å, c = 11.155 Å, α = 77.77°, β = 77.58° and γ = 72.93° (Maclagan et al., Journal of the Chemical Society, Dalton Transactions, 1998; COD 7028092). The relaxed volume is 3.2% smaller. In the measured cell, the relaxed fractional coordinates put every atom within 0.16 Å of its measured place."], "notes_on_the_results": {"notes": ["Through its 2 O and 2 Cl, each Si shares corners with 2 Si (Si–O–Si 132°).", "The strongest bonds, judged by their lengths, form separate Si₃O₃Cl₆ groups, and the shortest contact between those is O–Cl at 3.41 Å.", "Another structure of this formula, a measured one (COD 7028093) in space group P-1 too, made of separate Si₄O₄Cl₈ molecules, lies 22 meV per atom below the crystal. That structure has a formation energy of −2.067 eV per atom and 22.2 Å³ per atom, and is listed with 16 atoms in its primitive cell. On its own mesh of k-points, that structure's gap is 6.2 eV in r²SCAN+rVV10.", "No moments survive from a start with parallel spins.", "The band gap is indirect, from a point near k = (−0.16, 0.41, 0.1) to Γ. The least direct gap lies at Γ. Here k is in the reciprocal axes of the conventional cell."]}, "run_times": {"relaxation_and_ground_state": ["The learned potential PET-MAD, first guess at the structure, which DFT may not use (24 atoms): 18 s on 4 vCPUs (AMD EPYC).", "r²SCAN+rVV10 single point (24 atoms, 18 k-points, spin-polarised): 11 s on 16 vCPUs (AMD EPYC).", "r²SCAN+rVV10 relaxation, 2 runs (24 atoms): 15 s (72 k-points, 2 steps) and 16 s (18 k-points, 7 steps) on 16 vCPUs (AMD EPYC).", "r²SCAN+rVV10 single point with band energies, 3 runs (24 atoms, 18 k-points): from 9 s (bands at 15 k-points) to 23 s (bands at 110 k-points) on 16 vCPUs (AMD EPYC), summing to 46 s.", "Together these used 25 vCPU-minutes."]}}